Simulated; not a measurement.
{"formula": "Y3Au2Zn", "space_group": "P4/mmm", "property": "orbital make-up of the electronic states", "method": {"name": "r²SCAN, with Löwdin's projections of the states", "program": "our DFT code", "known_error": "In our tests on 61 crystals, our DFT code and VASP agreed within 0.05 eV on a centre and 1 point on a share nine times in ten, but another choice of orbitals often changes a share by 10 to 60% of itself, and typically moves a centre by 0.1 eV, or by 0.3 for an early metal's d and 0.7 for a metal's p."}, "notes": ["Our DFT code projects the states on free atoms' orbitals, made orthogonal by Löwdin's method, and our own script averages over energy, so counts and shares are approximate.", "A shell's centre is the mean energy of the middle 80% of its filled states, over all its element's atoms, and its marks are the means around their 10% and 90% points. Its count includes its share of the bonds, so a formally empty shell has one too.", "In our tests against measurement (in arXiv:1505.05245 and arXiv:2007.11150), r²SCAN put the d states of Zn and Cd 1.6 to 3.2 eV too high.", "Energies are from the Fermi level, and states are counted down to −12 eV, or −17 for Y 4d and Zn 3d. A shell may have gaps between its marks, so its centre is a mean and needn't be a level. Weight in a distant band can pull a mark far out, and the centre too.", "Densities of states are of both spins, and are converged to about 5%, except beside narrow peaks and in dips. Those at the Fermi level are averaged over about 0.1 eV, so beside a steep edge they take in its tail.", "The rest of the states lies in shells that aren't named, such as most elements' outer s, or in no orbital, as between the atoms. Most metals' empty p shells aren't projected on, so their neighbours' counts and shares take in part of that weight.", "The d shell of Y is wide enough to take in part of the neighbours' states, so its weight in the filled states and at the Fermi level can be too high.", "These states are calculated without spin–orbit coupling, which would split Au 5d."], "structure": {"cell": {"a": 3.588, "c": 10.663}, "sites": [["Y", "1a", 0, 0, 0], ["Y", "2g", 0, 0, 0.3346], ["Au", "2h", 0.5, 0.5, 0.1719], ["Zn", "1d", 0.5, 0.5, 0.5]], "relaxed_in": "r²SCAN", "starting_structure": "a calculated one from the Alexandria database"}, "values": {"filled_shells": {"Y 4d": {"electrons_per_atom": 2.3, "centre_eV": -2.32, "lower_mark_eV": -5.5, "upper_mark_eV": -0.3}, "Au 5d": {"electrons_per_atom": 9.6, "centre_eV": -5.08, "lower_mark_eV": -5.6, "upper_mark_eV": -4.2}, "Zn 3d": {"electrons_per_atom": 9.9, "centre_eV": -7.24, "lower_mark_eV": -7.3, "upper_mark_eV": -7.1}}, "states_at_the_fermi_level_per_eV_per_atom": 0.57, "mean_states_per_eV_per_atom_in_ranges_from_the_fermi_level": {"−1.5 to 0 eV": 0.59, "−0.3 to 0 eV": 0.53, "0 to 0.3 eV": 0.67, "0 to 1.5 eV": 0.77}, "shares_at_the_fermi_level_percent": {"Y 4d": 64, "Au 5d": 4, "the rest": 32}, "states_at_the_fermi_level_per_eV_per_atom_of_its_element": {"Y 4d": 0.72, "Au 5d": 0.071, "Zn 3d": 0.013}}, "ground_state": {"method": "r²SCAN", "program": "our DFT code", "energy_above_hull_meV_per_atom": 23, "magnetic_order": "none"}, "notes_on_the_results": {"notes": ["Within 1.5 eV of the Fermi level the density of states, per eV and atom and averaged over about 0.1 eV, is highest (1.27) at the upper end of that range. Within 1.5 eV of the Fermi level it is lowest (0.25) at +1.10 eV."]}, "run_times": {"this_property": ["Our DFT code, r²SCAN single point with density of states (6 atoms, 400 k-points, 2,268-point k-mesh for the density of states): 41 s on 4 vCPUs (AMD EPYC)."]}}